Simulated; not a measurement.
{"formula": "Nb3Al", "space_group": "Pm-3n", "property": "relaxed structure and ground state", "method": {"name": "PBE+D3", "program": "dft", "in_general": "The crystal is relaxed with density functional theory in a plane-wave PAW code, using PBE+D3, with spin. That is PBE, a GGA functional, with the D3(BJ) correction for dispersion forces. DFT starts from a learned potential's guess (PET-MAD or PET-OMat) where that lies near the starting structure, and from the starting structure too where the guess goes far. A few collinear magnetic orders are tried wherever a moment survives, and the relaxation keeps the starting symmetry unless such an order lowers it. All this is at 0 K, for perfectly ordered crystals, without zero-point energy, spin–orbit coupling or a Hubbard U."}, "structure": {"cell": {"a": 5.132}, "sites": [["Nb", "6c", 0.25, 0, 0.5], ["Al", "2a", 0, 0, 0]], "relaxed_in": "PBE+D3", "starting_structure": "a calculated one from the Materials Project", "before_relaxation": {"space_group": "Pm-3n", "cell": {"a": 5.207}, "sites": [["Nb", "6c", 0.25, 0, 0.5], ["Al", "2a", 0, 0, 0]]}}, "values": {"volume_Å3_per_atom": 16.9, "density_g_per_cm3": 7.51, "formation_energy_eV_per_atom": -0.18, "band_gap_eV": 0.0, "magnetic_order": "none"}, "notes_on_the_results": {"notes": ["Relaxed Nb₃Al: space group Pm-3n, 8 atoms in the primitive cell, 16.90 Å³ per atom, 7.51 g/cm³", "Neighbours: Nb has 10 Nb (2 at 2.57 and 8 at 3.14 Å) and 4 Al at 2.87 Å. Al has 12 Nb at 2.87 Å [icosahedron].", "Formation energy: −0.180 eV per atom, from bcc Nb (space group Im-3m) and fcc Al (space group Fm-3m).", "Magnetism: no moments. No lower state came from starting with parallel or opposed spins.", "Band gap (PBE+D3): none, so it is a metal. The density of states at the Fermi level, averaged over about 0.1 eV, is 1.60 per eV per atom."]}, "run_times": {"this_calculation": ["PBE+D3 single point, 11 runs: from 4 s (8 atoms, 256 k-points, light settings) to 12 s (16 atoms, 128 k-points, spin-polarised, light settings) on 4 vCPUs (AMD EPYC), summing to 74 s.", "PBE+D3 relaxation (8 atoms, 7×7×7 k-mesh, 5 steps): 6 s on 4 vCPUs (AMD EPYC).", "PBE+D3 single point with band energies, 2 runs (8 atoms, 500 k-points, bands at 78 k-points): 5 to 6 s each on 4 vCPUs (AMD EPYC).", "s-dftd3, D3 dispersion energies at several volumes (8 atoms): 1 s on 4 vCPUs (AMD EPYC).", "Together these used 6.1 vCPU-minutes."]}}